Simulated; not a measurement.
{"formula": "TaGa2Al", "space_group": "I-4m2", "property": "relaxed structure and formation energy", "method": {"name": "r²SCAN", "program": "dft", "known_error": "On alloys and other crystals with few anions or none in our tests, it missed measured formation enthalpies by 0.05 eV per atom and volumes by 1.5% on average. Its competing phases and elements may have used one too. Put on one zero, their energies agreed within 0.13 meV per atom in nine of ten, but about one magnetic run in fifty ended in another state."}, "notes": ["A learned potential took the relaxation's first steps, and DFT finished it. No distortion of lower symmetry was looked for, except any that an order of spins or orbitals brings, so the crystal may be unstable against one.", "The values with spin–orbit coupling rest on a further run, with no atom moved. All the others leave it out.", "The hull is built from a list of measured and predicted phases of these elements, in the same method. Most of those were relaxed by a learned potential and then loosely by DFT, which in a few left the potential's cell as it was.", "In our tests the cohesive energies of 22 transition metals missed by 0.4 eV per atom on average, and a compound carries its elements' errors in proportion.", "The states at the Fermi level are averaged over about 0.1 eV.", "A label such as Ga1 counts that element's sites, in the structure's order.", "The formation energy is relative to bcc Ta, α-Ga and fcc Al.", "Our list of phases has no other structure of this formula, so none was compared."], "values": {"formation_energy_eV_per_atom": -0.292, "energy_above_hull_meV_per_atom": 0, "cohesive_energy_eV_per_atom": 4.6, "band_gap_eV": 0.0, "states_at_fermi_level_per_eV_per_atom": 0.14, "unenhanced_sommerfeld_coefficient_mJ_per_K2_per_mol_of_atoms": 0.32, "density_g_per_cm3": 9.28, "volume_Å3_per_atom": 15.54, "magnetic_order": "none", "formation_energy_with_spin_orbit_eV_per_atom": -0.288, "band_gap_with_spin_orbit_eV": 0.0, "states_at_fermi_level_with_spin_orbit_per_eV_per_atom": 0.12, "dimensions_of_bonding": 3, "is_polar": false, "nearest_neighbours_Å": {"Ga–Al": 2.68, "Ta–Ga": 2.68}, "neighbours": {"Ta": "8 Ga (4 at 2.68 and 4 at 2.87 Å) and 4 Al at 2.87 Å [cuboctahedron]", "Ga1": "4 Ta at 2.68 Å, 4 Ga at 2.87 Å and 4 Al at 2.87 Å [cuboctahedron]", "Ga2": "4 Al at 2.68 Å, 4 Ta at 2.87 Å and 4 Ga at 2.87 Å [cuboctahedron]", "Al": "8 Ga (4 at 2.68 and 4 at 2.87 Å) and 4 Ta at 2.87 Å [cuboctahedron]"}, "shortest_distances_of_other_pairs_Å": {"Ta–Ta": 3.79, "Al–Al": 3.79}, "lowest_mixture_of_other_formulas": [{"formula": "TaGaAl2", "space_group": "I4/mmm", "share_of_atoms": 0.5, "formation_energy_eV_per_atom": -0.349, "structure_is_from": "OQMD"}, {"formula": "Ta5Ga13", "space_group": "Cmmm", "share_of_atoms": 0.45, "formation_energy_eV_per_atom": -0.232, "structure_is_by_analogy": true}, {"formula": "Ga", "share_of_atoms": 0.05}], "energy_above_that_mixture_meV_per_atom": -13}, "structure": {"cell": {"a": 3.792, "c": 8.642}, "sites": [["Ta", "2a", 0, 0, 0], ["Ga", "2b", 0, 0, 0.5], ["Ga", "2c", 0, 0.5, 0.25], ["Al", "2d", 0, 0.5, 0.75]], "relaxed_in": "r²SCAN", "before_relaxation": {"source": "a calculated one from the Alexandria database", "space_group": "I-4m2", "cell": {"a": 3.824, "c": 8.716}, "sites": [["Ta", "2a", 0, 0, 0], ["Ga", "2b", 0, 0, 0.5], ["Ga", "2c", 0, 0.5, 0.25], ["Al", "2d", 0, 0.5, 0.75]]}}, "notes_on_the_results": {"notes": ["The relaxed crystal is itself among the listed phases, one from Alexandria.", "No moments survive from a start with parallel spins.", "Its electrons could fill whole bands, but these overlap the next by at least 0.78 eV."]}, "run_times": {"relaxation_and_ground_state": ["The learned potential PET-MAD, first guess at the structure, which DFT may not use (4 atoms): 10 s on 4 vCPUs (AMD EPYC).", "r²SCAN single point, 3 runs (4 atoms): from 7 s (512 k-points, light settings) to 9 s (512 k-points, spin-polarised, light settings) on 4 vCPUs (AMD EPYC), summing to 24 s.", "r²SCAN relaxation (4 atoms, 600 k-points, 5 steps): 11 s on 4 vCPUs (AMD EPYC).", "r²SCAN relaxation (4 atoms, 3,888 k-points, 5 steps): 11 s on 16 vCPUs (AMD EPYC).", "r²SCAN single point with band energies (4 atoms, 864 k-points, bands at 301 k-points): 12 s on 4 vCPUs (AMD EPYC).", "r²SCAN single point with density of states (4 atoms, 3,087 k-points): 19 s on 4 vCPUs (AMD EPYC).", "r²SCAN+SOC single point with density of states (4 atoms, 3,087 k-points): 22 s on 16 vCPUs (AMD EPYC).", "Together these used 14 vCPU-minutes."]}}